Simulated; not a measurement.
{"reaction": "BiH2(iPr) → BiH2 + iPr", "what": "Loss of iPr from dihydrido(isopropyl)bismuth as a radical, in the gas", "ligands": {"iPr": "isopropyl"}, "about": "Each species is calculated as one uncharged molecule in vacuum, in its lowest form found, whatever its form in a real solid, liquid or vapour. Molecules are chosen to fill series, and some have never been made.", "series": ["Loss of iPr from MH2(iPr) as a radical, in the gas", "Loss of X from BiH2X as a radical, in the gas", "Loss of iPr from Bi(iPr)Z2 as a radical, in the gas"], "method": {"program": "The DFT code, in Gaussian basis sets, with all electrons and scalar relativity (X2C).", "structures": "Shapes, conformers and spins were searched with the learned potential OrbMol-v2. The lowest few of each spin were then relaxed in PBE0-D3(BJ), which also gave the harmonic vibrations. That used x2c-TZVPPall on C and H, and the energies' basis on other atoms.", "energies": "Single points on those structures, each with a search for lower electronic states, in x2c-TZVPPall (quadruple zeta from K on) with added diffuse functions, and with no counterpoise correction. Open shells are unrestricted, and so is a singlet where that lowers it. Each species has the spin that is lowest in ωB97M-V, which is the main method. ωB97M(2) is a double hybrid.", "CCSD(T)": "On restricted Hartree–Fock orbitals, in x2c-TZVPPall, plus MP2's change on going to x2c-QZVPPall with added diffuse functions. Hf to Hg instead have cc-pwCVTZ-PP and cc-pwCVQZ-PP, with core potentials. The valence is correlated, with any shells just under it, and the rest is frozen. It isn't extrapolated to a complete basis.", "thermal_terms": "An ideal gas at 1 bar, of rigid rotors with PBE0-D3(BJ)'s unscaled harmonic vibrations. The entropy of modes under about 100 cm⁻¹ is damped by Grimme's formula. Only one conformer counts, so entropies and free energies of floppy molecules are rough. All the methods share these terms, and the spin–orbit shift.", "charges_and_bond_orders": "Intrinsic charges and spin populations come from the DFT code's own form of intrinsic atomic orbitals, and bond orders are Wiberg–Mayer indices in similar orbitals.", "spin_orbit_coupling": "Its shift is that of self-consistent two-component PBE0, in a triple-zeta basis with spin–orbit core potentials on heavy atoms. A light degenerate radical has its first-order lowering instead, and a free F, Cl or Br atom has its hydride's shift plus that lowering (an atom's from the DFT code's built-in PBE atom)."}, "check_against_measurements": "This reaction counts as unchecked, as the check had too few cases like it. On 36 measured main-group bond enthalpies (nearly all to H, halogens or alkyls, and none of them to Ga or In), ωB97M-V is off by a mean of 10 kJ/mol (3.1%), and passes the marks that were set beforehand.", "check_of_the_search": "Of 139 random reactions that were searched again, with 2.5 times the effort and other random starts, 0 of 263 species and 2 of 32 saddles came out over 4 kJ/mol lower. The largest fall in a barrier was 41 kJ/mol (13%). The reaction enthalpies moved by a mean of 0.1 kJ/mol (0.04%). That leaves out 1 whose repeat hadn't ended.", "products_less_reactants": {"enthalpy_at_298_K_kJ_per_mol": {"ωB97M-V": 175.9, "PBE0-D3(BJ)": 172.6, "r²SCAN-D4": 156.7, "ωB97M(2)": 186.7, "CCSD(T)": 186.2}, "agreement": "The 5 values agree on its sign. They span 30 kJ/mol, or 17% of ωB97M-V's.", "its_parts_kJ_per_mol": {"ωB97M-V electronic energy": 197.0, "spin–orbit shift": -7.2, "PBE0-D3(BJ) zero-point energy": -19.2, "heating to 298 K": 5.3}, "PBE0-D3(BJ)_entropy_at_298_K_J_per_mol_K": 175, "ωB97M-V_Gibbs_energy_at_1_bar_kJ_per_mol": {"298 K": 124, "500 K": 88, "700 K": 54}, "D3(BJ)_dispersion's_part_of_PBE0's_value_kJ_per_mol": 11.8}, "the_broken_bond_in_PBE0-D3(BJ)": {"ligand": "iPr", "distances_Å": {"Bi–C": 2.28}, "bond_order": 0.92, "relaxed_force_constant_N_per_m": 162, "ligand's_intrinsic_charge_e": -0.16, "ligand's_Bader_charge_e": -0.24, "electronic_energy_to_part_the_unrelaxed_fragments_kJ_per_mol": 220, "their_relaxation_afterwards_kJ_per_mol": {"the rest": 0, "the ligand": -27}}, "ceilings_on_the_rate": {"method": "A rough ceiling, as no path was searched: the equilibrium constant, times the rate at which the two products would rejoin if every collision of hard spheres 5 Å across did so, and at most kT/h. A barrier to rejoining, a change of spin or the need to line up makes the real rate lower, perhaps by powers of ten. It's the forward rate alone, in the high-pressure limit, so a small molecule at a reactor's pressure can be far slower, and a surface far faster. The rates aren't checked against measurements, and an error of 10 kJ/mol changes one 8-fold at 300 °C. The methods share their entropies, whose error can be tenfold too, and isn't in the spread.", "200 °C": {"log10_of_the_rate_per_s": {"ωB97M-V": -0.5, "PBE0-D3(BJ)": -0.1, "r²SCAN-D4": 1.7, "ωB97M(2)": -1.7, "CCSD(T)": -1.6}, "spread_across_methods_in_powers_of_ten": 3.3, "in_ωB97M-V": {"set_by": "the products' parting", "ΔH_kJ_per_mol": 175, "log10_of_the_prefactor_of_exp(−ΔH/RT)_per_s": 18.9}}, "300 °C": {"log10_of_the_rate_per_s": {"ωB97M-V": 2.9, "PBE0-D3(BJ)": 3.2, "r²SCAN-D4": 4.6, "ωB97M(2)": 1.9, "CCSD(T)": 1.9}, "spread_across_methods_in_powers_of_ten": 2.7, "in_ωB97M-V": {"set_by": "the products' parting", "ΔH_kJ_per_mol": 175, "log10_of_the_prefactor_of_exp(−ΔH/RT)_per_s": 18.8}}, "400 °C": {"log10_of_the_rate_per_s": {"ωB97M-V": 5.2, "PBE0-D3(BJ)": 5.4, "r²SCAN-D4": 6.7, "ωB97M(2)": 4.3, "CCSD(T)": 4.4}, "spread_across_methods_in_powers_of_ten": 2.3, "in_ωB97M-V": {"set_by": "the products' parting", "ΔH_kJ_per_mol": 174, "log10_of_the_prefactor_of_exp(−ΔH/RT)_per_s": 18.7}}}, "species": [{"species": "BiH2(iPr)", "name": "dihydrido(isopropyl)bismuth", "formula": "C3H9Bi", "spin": "singlet", "starts_relaxed": {"by the learned potential": 24, "by DFT, until clearly higher": 2}, "in_PBE0-D3(BJ)": {"bonds_to_the_centre": [{"ligand": "H", "count": 2, "distances_Å": {"Bi–H": 1.789}, "bond_order": 0.98, "relaxed_force_constant_N_per_m": 195, "ligand's_intrinsic_charge_e": -0.11}, {"ligand": "iPr", "count": 1, "distances_Å": {"Bi–C": 2.28}, "bond_order": 0.92, "relaxed_force_constant_N_per_m": 162, "ligand's_intrinsic_charge_e": -0.16}], "angles_degrees": {"C–Bi–H": [93], "H–Bi–H": [91]}, "centre's_charge_e": {"intrinsic": 0.38, "Bader": 0.83}, "dipole_moment_D": 1.06, "highest_filled_level_eV": -6.77, "orbital_gap_eV": 6.21, "zero_point_energy_kJ_per_mol": 276.7, "entropy_at_298_K_J_per_mol_K": 354, "strongest_harmonic_infrared_bands_[cm⁻¹,km/mol]": [[572, 46], [1173, 35], [1813, 490], [3018, 96], [3116, 45]], "atoms_Å": "Bi 0.000 0.000 0.000; H -0.447 1.199 1.250; H -1.287 -1.104 0.574; C -0.743 2.268 -2.024; C -1.353 0.958 -1.565; C -1.564 -0.015 -2.707; H -1.377 2.744 -2.781; H 0.240 2.117 -2.480; H -0.625 2.977 -1.202; H -2.295 1.143 -1.049; H -0.620 -0.273 -3.196; H -2.211 0.427 -3.475; H -2.034 -0.943 -2.376"}}, {"species": "BiH2", "name": "bismuth dihydride", "formula": "H2Bi", "spin": "doublet", "⟨S²⟩_in_ωB97M-V": 0.753, "starts_relaxed": {"by the learned potential": 8, "by DFT, until clearly higher": 3}, "in_PBE0-D3(BJ)": {"bonds_to_the_centre": [{"ligand": "H", "count": 2, "distances_Å": {"Bi–H": 1.788}, "bond_order": 0.99, "relaxed_force_constant_N_per_m": 197, "ligand's_intrinsic_charge_e": -0.09}], "angles_degrees": {"H–Bi–H": [90]}, "centre's_charge_e": {"intrinsic": 0.19, "Bader": 0.57}, "centre's_intrinsic_spin_population": 1.06, "dipole_moment_D": 0.89, "highest_filled_level_eV": -6.08, "orbital_gap_eV": 3.09, "zero_point_energy_kJ_per_mol": 26.5, "entropy_at_298_K_J_per_mol_K": 243, "strongest_harmonic_infrared_bands_[cm⁻¹,km/mol]": [[773, 23], [1827, 461]], "atoms_Å": "Bi 0.000 0.000 0.000; H -1.733 -0.134 -0.418; H 0.311 -1.560 -0.816"}}, {"species": "iPr", "name": "isopropyl radical", "formula": "C3H7", "smiles": "C[CH]C", "spin": "doublet", "⟨S²⟩_in_ωB97M-V": 0.754}], "run_times": ["search over shapes, conformers and spins, with the learned potential OrbMol-v2, 3 runs (3 to 13 atoms): 12 to 41 s each on 4 vCPUs (AMD EPYC, Intel Xeon).", "PBE0-D3(BJ) relaxations and vibrations, in the DFT code (13 atoms): 154 s on 8 vCPUs (AMD EPYC).", "single points in four functionals, with PBE0's charges and bond orders, in the DFT code (13 atoms): 92 s on 8 vCPUs (AMD EPYC).", "PBE0-D3(BJ) relaxations and vibrations, in the DFT code, 2 runs (3 to 10 atoms): 15 to 92 s each on 4 vCPUs (AMD EPYC).", "single points in four functionals, with PBE0's charges and bond orders, in the DFT code, 2 runs (3 to 10 atoms): 28 to 35 s each on 4 vCPUs (AMD EPYC).", "PBE0 single points without and with spin–orbit coupling, in the DFT code, 3 runs (3 to 13 atoms): 5 to 13 s each on 4 vCPUs (AMD EPYC).", "CCSD(T) in a triple-zeta basis, and MP2 in a quadruple-zeta one, in the DFT code (13 atoms): 51 s on 16 vCPUs (AMD EPYC).", "CCSD(T) in a triple-zeta basis, and MP2 in a quadruple-zeta one, in the DFT code (3 atoms): 8 s on 4 vCPUs (AMD EPYC).", "CCSD(T) in a triple-zeta basis, and MP2 in a quadruple-zeta one, in the DFT code (10 atoms): 24 s on 8 vCPUs (AMD EPYC).", "PBE0-D3(BJ) single points of the two unrelaxed fragments, in the DFT code (3 atoms): 6 s on 4 vCPUs (AMD EPYC)."]}